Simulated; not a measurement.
{"formula": "La2Rh4SnGe3", "space_group": "P-4m2", "property": "plasma frequency and Fermi velocity", "method": {"name": "r²SCAN", "program": "The DFT code and BoltzTraP2 26.3.1", "known_error": "In our tests on 28 metals, its plasma frequencies missed the measured ones by 13% in the median and were mostly too high, most of all in the magnets Fe and FeSn, at 1.7 and 2.6 times the measured."}, "notes": ["BoltzTraP2 interpolated the bands from 276 irreducible k-points. The sums over the Fermi surface are at 300 K, without spin–orbit coupling. The plasma frequency is Drude's, unscreened. All electrons are taken to have one mean free path λ, which isn't calculated. Correlations that make electrons heavier are left out."], "structure": {"cell": {"a": 4.309, "c": 10.401}, "sites": [["La", "2g", 0, 0.5, 0.2469], ["Rh", "1a", 0, 0, 0], ["Rh", "1b", 0.5, 0.5, 0], ["Rh", "2g", 0, 0.5, 0.6409], ["Sn", "1c", 0.5, 0.5, 0.5], ["Ge", "1d", 0, 0, 0.5], ["Ge", "2g", 0, 0.5, 0.877]], "relaxed_in": "r²SCAN", "starting_structure": "a calculated one from the Alexandria database"}, "values": {"plasma_frequency_eV": 4.02, "rms_fermi_velocity_1e5_m_per_s": 4.62, "resistivity_times_mean_free_path_1e-16_ohm_m2": 14.8, "lowest_plasma_frequency_eV": 2.62, "highest_plasma_frequency_eV": 4.57, "resistivity_times_mean_free_path_along_best_axis_1e-16_ohm_m2": 11.5, "resistivity_times_mean_free_path_along_worst_axis_1e-16_ohm_m2": 34.1}, "ground_state": {"method": "r²SCAN", "program": "dft", "energy_above_hull_meV_per_atom": 30, "magnetic_order": "none"}, "notes_on_the_results": {"notes": ["The plasma frequency is 4.57 eV in the ab plane and 2.62 along c, with a root mean square of 4.02. On their own k-mesh, these sums have 0.56 states per eV and atom at the Fermi level.", "The resistivity times λ is 11.5 × 10⁻¹⁶ Ω m² in the ab plane and 34.1 along c, with a harmonic mean of 14.8."]}, "run_times": {"this_property": ["r²SCAN single point with band energies (10 atoms, 256 k-points, bands at 50 k-points): 31 s on 4 vCPUs (AMD EPYC).", "r²SCAN single point with band energies, 4 runs (10 atoms, 256 k-points): from 16 s (bands at 115 k-points) to 35 s (bands at 320 k-points) on 16 vCPUs (AMD EPYC), summing to 1.8 min.", "BoltzTraP2, band interpolation and Boltzmann transport, 3 runs (10 atoms, 9 bands): from 3 s (50 irreducible k-points) to 3 s (276 irreducible k-points) on 4 vCPUs (AMD EPYC), summing to 9 s.", "Together these used 31 vCPU-minutes."]}}